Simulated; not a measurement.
{"formula": "InTe", "space_group": "C2/m", "property": "relaxed structure and formation energy", "method": {"name": "r²SCAN+rVV10", "program": "dft", "known_error": "On layered crystals in our tests, it missed measured formation enthalpies by 0.08 eV per atom and volumes by 1.9% on average. Its competing phases and elements may have used any of our builds. Put on one zero, their energies agreed within 0.13 meV per atom in nine of ten, but about one magnetic run in fifty ended in another state."}, "notes": ["A learned potential took the relaxation's first steps, and DFT finished it. No distortion of lower symmetry was looked for, except any that an order of spins or orbitals brings, so the crystal may be unstable against one.", "The values with spin–orbit coupling rest on a further run, with no atom moved. All the others leave it out.", "The hull is built from a list of measured and predicted phases of these elements, in the same method. Most of those were relaxed by a learned potential and then loosely by DFT, which in a few left the potential's cell as it was.", "A label such as In1 counts that element's sites, in the structure's order.", "The formation energy is relative to fcc In and trigonal Te.", "Without spin–orbit coupling, a narrow gap in r²SCAN+rVV10 of a compound of Sb, Te, Hg or Tl can be too wide as well as too narrow."], "structure": {"cell": {"a": 18.345, "b": 4.315, "c": 10.98, "beta": 101.54}, "sites": [["In", "4i", 0.0669, 0, 0.0871], ["In", "4i", 0.2505, 0, 0.7025], ["In", "4i", 0.3643, 0, 0.5705], ["Te", "4i", 0.0386, 0, 0.3359], ["Te", "4i", 0.3368, 0, 0.949], ["Te", "4i", 0.3519, 0, 0.3095]], "relaxed_in": "r²SCAN+rVV10", "before_relaxation": {"source": "a calculated one from the Alexandria database", "space_group": "C2/m", "cell": {"a": 19.048, "b": 4.383, "c": 11.299, "beta": 103.54}, "sites": [["In", "4i", 0.0668, 0, 0.0878], ["In", "4i", 0.2531, 0, 0.7011], ["In", "4i", 0.3634, 0, 0.5738], ["Te", "4i", 0.0408, 0, 0.3321], ["Te", "4i", 0.3401, 0, 0.947], ["Te", "4i", 0.3474, 0, 0.3149]]}}, "values": {"formation_energy_eV_per_atom": -0.433, "energy_above_hull_meV_per_atom": 6, "cohesive_energy_eV_per_atom": 3.01, "band_gap_eV": 1.07, "gap_is_direct": true, "least_direct_gap_eV": 1.07, "density_g_per_cm3": 5.67, "volume_Å3_per_atom": 35.48, "magnetic_order": "none", "formation_energy_with_spin_orbit_eV_per_atom": -0.429, "band_gap_with_spin_orbit_eV": 1.0, "least_direct_gap_with_spin_orbit_eV": 1.0, "dimensions_of_bonding": 2, "is_polar": false, "nearest_neighbours_Å": {"In–In": 2.77, "In–Te": 2.83}, "neighbours": {"In1": "1 In at 2.79 Å and 3 Te (2 at 2.87 and 1 at 2.88 Å) [InTe₃, with angles of 98 and 111°]", "In2": "1 In at 2.77 Å and 3 Te at 2.85 Å [InTe₃, with angles of 99 and 106°]", "In3": "1 In at 2.77 Å and 3 Te (1 at 2.83 and 2 at 2.86 Å) [InTe₃, with angles of 98 and 106°]", "Te1": "3 In (2 at 2.86 and 1 at 2.88 Å)", "Te2": "3 In (1 at 2.85 and 2 at 2.87 Å)", "Te3": "3 In (1 at 2.83 and 2 at 2.85 Å)"}, "lowest_mixture_of_other_formulas": [{"formula": "In4Te3", "space_group": "Pnnm", "share_of_atoms": 0.553, "formation_energy_eV_per_atom": -0.377, "structure_is_from": "the Materials Project"}, {"formula": "In7Te10", "space_group": "R32", "share_of_atoms": 0.447, "formation_energy_eV_per_atom": -0.424, "structure_is_from": "the Materials Project"}], "energy_above_that_mixture_meV_per_atom": -35}, "measured": ["Measured on InTe (I4/mcm): band gap 0.22 eV (polycrystal, optical absorption).", "Measured on InTe (tetragonal TlSe-type, I4/mcm): band gap 0.4 eV (77 K, scanning tunnelling spectroscopy).", "Measured on InTe (I4/mcm): density 6.29 g/cm³ (298 K).", "Measured on InTe (tetragonal, I4/mcm): density 6.29 g/cm³.", "Measured on InTe (I4/mcm): formation enthalpy -71.2 kJ/mol, or -0.369 eV/atom (298.15 K, direct synthesis in a calorimetric bomb).", "Measured on InTe (I4/mcm): formation enthalpy -17.2 kcal/mol (298 K).", "Measured on InTe (I4/mcm): formation enthalpy -0.373 eV/atom (298 K).", "Measured on InTe (Fm-3m): volume 29.22 Å³/atom (diffraction)."], "notes_on_the_results": {"notes": ["Through its 3 Te, each In shares corners with 6 In (In–Te–In 88 to 99°).", "The strongest bonds, judged by their lengths, form layers, and the shortest contact between those is Te–Te at 3.91 Å.", "The crystal lies 6 meV per atom above another structure of this formula, one built by analogy with a form of InSe, in space group R3m. That structure has a formation energy of −0.439 eV per atom and 35.7 Å³ per atom, and is listed with 4 atoms in its primitive cell. On its own mesh of k-points, that structure's gap is 0.7 eV in r²SCAN+rVV10 (a full calculation, which looks between those k-points, may find it up to 1 eV narrower, or closed).", "No moments survive from a start with parallel spins.", "The band gap is direct, at the zone-boundary point k = (1, 0, −0.5). Here k is in the reciprocal axes of the conventional cell."]}, "run_times": {"relaxation_and_ground_state": ["The learned potential PET-MAD, first guess at the structure, which DFT may not use (12 atoms): 13 s on 4 vCPUs (AMD EPYC).", "r²SCAN+rVV10 single point, 2 runs (12 atoms): 13 s (15 k-points) and 18 s (24 k-points, spin-polarised) on 4 vCPUs (AMD EPYC).", "r²SCAN+rVV10 relaxation, 2 runs (12 atoms): 15 s (24 k-points, 7 steps) and 21 s (108 k-points, 5 steps) on 16 vCPUs (AMD EPYC).", "r²SCAN+rVV10 single point with band energies (12 atoms, 24 k-points, bands at 61 k-points): 15 s on 16 vCPUs (AMD EPYC).", "r²SCAN+rVV10 single point with band energies (12 atoms, 24 k-points, bands at 18 k-points): 23 s on 4 vCPUs (AMD EPYC).", "r²SCAN+rVV10+SOC single point with band energies (12 atoms, 15 k-points, bands at 10 k-points): 17 s on 16 vCPUs (AMD EPYC).", "Together these used 23 vCPU-minutes."]}}